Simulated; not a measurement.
{"formula": "Sc3Mn4Ge4", "space_group": "Immm", "property": "relaxed structure and formation energy", "method": {"name": "r²SCAN", "program": "dft", "known_error": "On magnetic metals in our tests, it missed measured formation enthalpies by 0.08 eV per atom and volumes by 2% on average. Its competing phases and elements may have used any of our builds. Put on one zero, their energies agreed within 0.13 meV per atom in nine of ten, but about one magnetic run in fifty ended in another state."}, "notes": ["A learned potential took the relaxation's first steps, and DFT finished it. No distortion of lower symmetry was looked for, except any that an order of spins or orbitals brings, so the crystal may be unstable against one.", "The hull is built from a list of measured and predicted phases of these elements, in the same method. Most of those were relaxed by a learned potential and then loosely by DFT, which in a few left the potential's cell as it was.", "In our tests the cohesive energies of 22 transition metals missed by 0.4 eV per atom on average, and a compound carries its elements' errors in proportion.", "The states at the Fermi level are averaged over about 0.1 eV.", "A label such as Sc1 counts that element's sites, in the structure's order.", "The formation energy is relative to hcp Sc (ferromagnetic in r²SCAN, unlike the real metal; the moments lower that metal by about 40 meV per Sc atom), antiferromagnetic δ-Mn (lower in r²SCAN than its usual form) and diamond Ge.", "Our list of phases has no other structure of this formula, so none was compared.", "r²SCAN can give a metal moments that are too large, or that the real one lacks, and can choose the wrong order.", "r²SCAN's large moments on Mn made several metals' volumes over 5% too large in our tests."], "structure": {"cell": {"a": 4.018, "b": 7.019, "c": 13.316}, "sites": [["Sc", "2a", 0, 0, 0], ["Sc", "4j", 0.5, 0, 0.3778], ["Mn", "8l", 0, 0.306, 0.3244], ["Ge", "4h", 0, 0.1891, 0.5], ["Ge", "4i", 0, 0, 0.2208]], "relaxed_in": "r²SCAN", "before_relaxation": {"source": "a calculated one, made by putting other elements into a structure from the Materials Project or the Crystallography Open Database and relaxing it with the learned potential PET-OMat", "space_group": "Immm", "cell": {"a": 3.903, "b": 6.971, "c": 13.144}, "sites": [["Sc", "2a", 0, 0, 0], ["Sc", "4j", 0.5, 0, 0.3762], ["Mn", "8l", 0, 0.3063, 0.321], ["Ge", "4h", 0, 0.1988, 0.5], ["Ge", "4i", 0, 0, 0.221]]}}, "values": {"formation_energy_eV_per_atom": -0.586, "energy_above_hull_meV_per_atom": 10, "cohesive_energy_eV_per_atom": 4.27, "band_gap_eV": 0.0, "states_at_fermi_level_per_eV_per_atom": 0.71, "unenhanced_sommerfeld_coefficient_mJ_per_K2_per_mol_of_atoms": 1.68, "density_g_per_cm3": 5.71, "volume_Å3_per_atom": 17.07, "magnetic_order": "antiferromagnetic", "kind_of_order_is_decided_in_this_method": true, "net_moment_μB_per_formula_unit": 0.0, "dimensions_of_bonding": 3, "is_polar": false, "nearest_neighbours_Å": {"Mn–Ge": 2.48, "Sc–Ge": 2.9}, "neighbours": {"Sc1": "6 Ge (2 at 2.94 and 4 at 2.97 Å) and 8 Mn at 3.37 Å", "Sc2": "6 Ge (2 at 2.90 and 4 at 2.91 Å), 6 Mn (2 at 3.02 and 4 at 3.03 Å) and 1 Sc at 3.25 Å", "Mn": "4 Ge (1 at 2.48, 2 at 2.50 and 1 at 2.55 Å), 3 Mn (1 at 2.72 and 2 at 2.93 Å) and 5 Sc (1 at 3.02, 2 at 3.03 and 2 at 3.37 Å)", "Ge1": "2 Mn at 2.48 Å, 1 Ge at 2.65 Å and 6 Sc (4 at 2.91 and 2 at 2.97 Å)", "Ge2": "6 Mn (4 at 2.50 and 2 at 2.55 Å) and 3 Sc (2 at 2.90 and 1 at 2.94 Å)"}, "lowest_mixture_of_other_formulas": [{"formula": "ScMnGe", "space_group": "Pnma", "share_of_atoms": 0.709, "formation_energy_eV_per_atom": -0.687, "structure_is_by_analogy": true}, {"formula": "Mn5Ge3", "space_group": "P6_3/mcm", "share_of_atoms": 0.145, "formation_energy_eV_per_atom": -0.193, "structure_is_from": "the Materials Project"}, {"formula": "ScMnGe2", "space_group": "Pbam", "share_of_atoms": 0.145, "formation_energy_eV_per_atom": -0.553, "structure_is_from": "the Materials Project"}], "energy_above_that_mixture_meV_per_atom": 10}, "notes_on_the_results": {"notes": ["The relaxed crystal is itself among the listed phases, one built by analogy with a form of Sc₃Ni₄Ge₄."]}, "run_times": {"relaxation_and_ground_state": ["r²SCAN single point, 4 runs (11 atoms, spin-polarised): from 18 s (48 k-points) to 36 s (240 k-points, light settings) on 4 vCPUs (AMD EPYC), summing to 1.9 min.", "r²SCAN single point, 18 runs (spin-polarised): from 9 s (11 atoms, 240 k-points, light settings) to 27 s (22 atoms, 144 k-points, light settings) on 16 vCPUs, summing to 6.2 min.", "r²SCAN relaxation, 3 runs (spin-polarised): from 19 s (11 atoms, 240 k-points, 6 steps) to 27 s (11 atoms, 240 k-points, 8 steps) on 16 vCPUs (AMD EPYC), summing to 72 s.", "r²SCAN single point with band energies (11 atoms, 540 k-points, bands at 193 k-points, spin-polarised): 47 s on 16 vCPUs (AMD EPYC).", "Together these used 2.3 vCPU-hours."]}}